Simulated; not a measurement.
{"formula": "CeSiO4", "space_group": "I4_1/amd", "property": "Seebeck coefficient against doping and temperature", "of": {"carriers": "holes"}, "method": {"name": "Boltzmann equation at a constant relaxation time, on HSE06's bands with spin–orbit coupling, as our own script fitted them to its levels and r²SCAN's", "program": "The DFT code and BoltzTraP2 26.3.1", "known_error": "In our only tests with gaps over 1 eV in r²SCAN, on three oxides and TiCoSb, whose gaps reach 2.2 eV, it fell short of all 14 measured coefficients, typically by a third."}, "notes": ["BoltzTraP2 interpolated the bands from 224 k-points that symmetry leaves distinct, and misses further points near the edges by about 2 meV.", "Each mass is that of one parabolic band with as many holes and the same conductivity or Seebeck coefficient.", "The values without an axis are for grains of all orientations side by side.", "While one sign of carrier conducts, the coefficient depends on how the relaxation time changes with energy, and not on its length. The second set of values has scattering in proportion to the density of states, which in doped crystals missed measurements by more, nearly always falling short, and sometimes had the wrong sign.", "Doping only moves the Fermi level in the static crystal's bands, which is crude at 10²¹ per cm³. Phonon drag and polarons are left out, and whether the crystal can be so doped or so heated isn't calculated.", "The remaining notes are on the crystal's structure and ground state.", "The gap in r²SCAN is typically 20 to 30% too narrow, by our tests."], "caution": "Some of these results are doubtful; see the notes after them.", "values": {"net_doping_per_cm3": [1e+18, 1e+19, 1e+20, 1e+21], "seebeck_coefficient_microvolt_per_K": {"300 K": [744, 546, 348, 155], "600 K": [812, 613, 415, 219], "900 K": [851, 652, 454, 257]}, "seebeck_coefficient_with_scattering_by_density_of_states_microvolt_per_K": {"300 K": [719, 521, 326, 145], "600 K": [790, 592, 394, 198], "900 K": [828, 630, 432, 235]}, "seebeck_coefficient_by_axis_microvolt_per_K": {"a": {"300 K": [743, 545, 347, 153], "600 K": [808, 610, 412, 215], "900 K": [847, 648, 450, 253]}, "c": {"300 K": [750, 552, 355, 163], "600 K": [827, 629, 431, 236], "900 K": [867, 668, 470, 273]}}, "conductivity_over_relaxation_time_1e18_per_ohm_m_s": {"300 K": [0.015, 0.15, 1.5, 14], "600 K": [0.014, 0.14, 1.4, 13], "900 K": [0.013, 0.13, 1.3, 12]}, "conductivity_over_relaxation_time_by_axis_1e18_per_ohm_m_s": {"a": {"300 K": [0.019, 0.19, 1.9, 18], "600 K": [0.017, 0.17, 1.7, 16], "900 K": [0.015, 0.15, 1.5, 15]}, "c": {"300 K": [0.0073, 0.073, 0.73, 7.1], "600 K": [0.0072, 0.072, 0.72, 7.2], "900 K": [0.0072, 0.072, 0.72, 7.2]}}, "fermi_level_below_the_valence_band_top_eV": {"300 K": [-0.16, -0.1, -0.04, 0.03], "600 K": [-0.38, -0.26, -0.14, -0.01], "900 K": [-0.61, -0.43, -0.25, -0.06]}, "conductivity_mass_in_electron_masses": {"300 K": [1.9, 1.9, 1.9, 2.0], "600 K": [2.1, 2.1, 2.1, 2.1], "900 K": [2.2, 2.2, 2.2, 2.3]}, "seebeck_mass_in_electron_masses": {"300 K": [7.0, 7.0, 6.9, 6.4], "600 K": [5.9, 5.9, 5.9, 5.7], "900 K": [5.3, 5.3, 5.3, 5.2]}, "highest_power_factor_over_relaxation_time_1e10_W_per_m_K2_s": {"300 K": 35, "600 K": 64, "900 K": 81}, "doping_at_that_power_factor_per_cm3": {"300 K": 8e+20, "600 K": 1e+21, "900 K": 1e+21}, "seebeck_coefficient_at_that_power_factor_microvolt_per_K": {"300 K": 171, "600 K": 219, "900 K": 257}, "gap_of_these_bands_eV": 3.09}, "structure": {"origin_choice": 2, "cell": {"a": 6.996, "c": 6.234}, "sites": [["Ce", "4a", 0, 0.75, 0.125], ["Si", "4b", 0, 0.25, 0.375], ["O", "16h", 0, 0.0712, 0.2066]], "relaxed_in": "r²SCAN", "starting_structure": "a measured one from the Crystallography Open Database"}, "ground_state": {"method": "r²SCAN", "program": "dft", "energy_above_hull_meV_per_atom": 22, "magnetic_order": "none"}, "notes_on_the_results": {"notes": ["The bands are r²SCAN's, corrected by a fit to HSE06's own levels at 54 k-points. Near the edges the fit misses a point that is left out of it by about 5 meV, on average.", "The bands have a gap of 3.09 eV, against a gap of 1.74 eV in r²SCAN with spin–orbit coupling. HSE06 places f bands only roughly, so these results would be unreliable if the narrow f bands of Ce lay near a band edge, which this calculation doesn't tell.", "Within 0.3 eV of their top, the valence bands have maxima at the zone-boundary point k = (0.5, 0, 0.5) (4 valleys), at Γ (one valley, 0.01 eV lower) and at a point near k = (0, 0, 0.4) (2 valleys, 0.12 eV lower). Here k is in the reciprocal axes of the conventional cell. Near the conduction band's bottom the fit misses one of HSE06's own levels by 26 meV. Valleys with a barrier of under 15 meV between them count as one.", "The highest power factor is sought among the dopings of 10¹⁷ to 10²¹ per cm³ that give the coefficient the carriers' own sign, and leave the Fermi level within 0.5 eV of the gap. At 600 and 900 K it is still rising at one of those limits."]}, "run_times": {"this_property": ["r²SCAN+SOC single point with band energies, 3 runs (12 atoms, 4×4×4 k-mesh): from 9 s (bands at 36 k-points) to 25 s (bands at 77 k-points) on 16 vCPUs, summing to 55 s.", "r²SCAN+SOC single point with band energies, 2 runs (12 atoms, 4×4×4 k-mesh): 11 s (bands at 6 k-points) and 16 s (bands at 9 k-points) on 4 vCPUs (AMD EPYC).", "Gaussian-process model of a hybrid's correction to the bands, 3 runs: 2 to 3 s each on 4 vCPUs (AMD EPYC), summing to 7 s.", "HSE06+SOC single point with band energies, 2 runs (12 atoms, 3×3×3 k-mesh, light settings): 7.3 min (bands at 20 k-points) and 8.5 min (bands at 28 k-points) on 16 vCPUs (AMD EPYC).", "BoltzTraP2, band interpolation and Boltzmann transport (12 atoms, 22 bands, 224 irreducible k-points): 13 s on 4 vCPUs (AMD EPYC).", "BoltzTraP2, band interpolation and search for valleys (12 atoms, 22 bands, 224 irreducible k-points): 4 s on 4 vCPUs (AMD EPYC).", "Together these used 4.5 vCPU-hours."]}}